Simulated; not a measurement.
{"formula": "In2Ta3Se6", "space_group": "P-6m2", "property": "electric field gradients and quadrupole couplings", "method": {"name": "r²SCAN+rVV10", "program": "dft", "known_error": "In our tests on 74 crystals, 83 quadrupole couplings of various elements lay typically 10% from the measured ones, and within 25% four times in five, though small ones can be far off."}, "notes": ["The gradients are for atoms at rest. Vzz is the tensor's principal value of largest size. A coupling is the size of eQVzz/h, for the isotope's tabulated quadrupole moment Q (Stone, IAEA, INDC(NDS)-0833, 2021). A site's number counts its element's sites in the structure's order.", "Spin–orbit coupling is left out, which can move the gradients at and beside In and Ta. In our tests it moved some heavy elements' by next to nothing, and Bi's in Bi₂Se₃ by over half."], "caution": "The crystal's structure or ground state is in some doubt; see the notes after the results.", "values": {"sites": {"In": {"Vzz_1e21_V_per_m2": 5.94, "asymmetry": 0.0, "Vzz_axis": "along c", "isotope": "115In", "quadrupole_coupling_size_MHz": 111, "highest_NQR_line_MHz": 18.5}, "Ta1": {"Vzz_1e21_V_per_m2": -9.51, "asymmetry": 0.0, "isotope": "181Ta", "quadrupole_coupling_size_MHz": 729, "highest_NQR_line_MHz": 156}, "Ta2": {"Vzz_1e21_V_per_m2": -9.61, "asymmetry": 0.0, "isotope": "181Ta", "quadrupole_coupling_size_MHz": 737, "highest_NQR_line_MHz": 158}, "Se1": {"Vzz_1e21_V_per_m2": 1.37, "asymmetry": 0.0}, "Se2": {"Vzz_1e21_V_per_m2": 3.14, "asymmetry": 0.0}, "Se3": {"Vzz_1e21_V_per_m2": -5.3, "asymmetry": 0.0}}}, "structure": {"cell": {"a": 3.461, "c": 23.899}, "sites": [["In", "2g", 0, 0, 0.1802], ["Ta", "1a", 0, 0, 0], ["Ta", "2g", 0, 0, 0.3553], ["Se", "2h", "1/3", "2/3", 0.0695], ["Se", "2h", "1/3", "2/3", 0.2853], ["Se", "2h", "1/3", "2/3", 0.4239]], "relaxed_in": "r²SCAN+rVV10", "starting_structure": "a calculated one from the Alexandria database"}, "ground_state": {"method": "r²SCAN+rVV10", "program": "dft", "energy_above_hull_meV_per_atom": 17, "magnetic_order": "none"}, "notes_on_the_results": {"notes": ["By Löwdin's projections, In's p orbital along the axis of Vzz holds 0.36 electrons, and the two across it 0.47 each on average. These counts move charge from anions to cations, so they compare only between sites with like neighbours, and to about 0.03 electron. In our tests an imbalance of under 0.2 electron followed the gradient poorly.", "At Ta1, Ta2, Se1, Se2 and Se3, a coarser mesh of k-points may change the gradient by up to a quarter, or by 0.04 × 10²¹ V/m² where it is small.", "The remaining notes are on the crystal's structure and ground state.", "Another structure of this formula, one built by analogy with a form of In₂Ta₃S₆, in space group R32, lies 14 meV per atom below the crystal."]}, "run_times": {"this_property": ["r²SCAN+rVV10 single point with electric field gradients, 2 runs (11 atoms): 22 s (972 k-points) and 25 s (588 k-points) on 16 vCPUs (Intel Xeon).", "r²SCAN+rVV10 single point (11 atoms, 588 k-points): 20 s on 16 vCPUs (Intel Xeon).", "Together these used 18 vCPU-minutes."]}}